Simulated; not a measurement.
{"formula": "C7H6N4S3", "space_group": "P2_1", "property": "refractive index and optical absorption", "method": {"name": "r²SCAN+rVV10 by independent particles, moved to HSE06's gap, without excitons, local fields, phonons or spin–orbit coupling", "program": "dft", "known_error": "In our tests on three crystals of molecules or rare-gas atoms the refractive index was 6 to 9% too high, partly because their relaxed cells are denser than the measured ones."}, "notes": ["Local fields, which are strong in a molecule or a molecular ion, would lower the index most along its bonds, and can halve the birefringence.", "The onsets rest on HSE06's gap, which is too narrow in such crystals, and leave out excitons, which lower a real edge and so take back much of that error, or reverse it. In our two tests, that gap lay 0.3 and 0.4 eV above the measured edge of absorption.", "Coordinates of k are in the reciprocal axes of the conventional cell."], "caution": "The crystal's structure or ground state is in some doubt; see the notes after the results.", "structure": {"cell": {"a": 3.782, "b": 7.299, "c": 16.19, "beta": 91.81}, "sites": [["C", "2a", 0.0287, 0, 0.4439], ["C", "2a", 0.0893, 0.9387, 0.1826], ["C", "2a", 0.1854, 0.0966, 0.3011], ["C", "2a", 0.2453, 0.0739, 0.1278], ["C", "2a", 0.3429, 0.2527, 0.2692], ["C", "2a", 0.4174, 0.3671, 0.3371], ["C", "2a", 0.426, 0.0536, 0.6628], ["H", "2a", -0.1339, 0.0779, 0.4856], ["H", "2a", 0.2385, 0.9295, 0.4792], ["H", "2a", 0.1981, 0.0598, 0.7025], ["H", "2a", 0.1352, 0.3996, 0.589], ["H", "2a", 0.3386, 0.0923, 0.6005], ["H", "2a", 0.3837, 0.6565, 0.3144], ["N", "2a", 0.0587, 0.9445, 0.2621], ["N", "2a", 0.1729, 0.123, 0.3837], ["N", "2a", 0.2507, 0.0437, 0.0488], ["N", "2a", 0.313, 0.286, 0.4066], ["S", "2a", 0.0788, 0.2486, 0.8727], ["S", "2a", 0.0793, 0.8515, 0.0139], ["S", "2a", 0.4194, 0.282, 0.165]], "relaxed_in": "r²SCAN+rVV10", "starting_structure": "a measured one from the Crystallography Open Database"}, "values": {"refractive_index_at_long_wavelengths": 2.19, "electronic_permittivity": 4.79, "refractive_index_at_589_nm": 2.28, "refractive_index_at_589_nm_by_polarisation": {"at 18° from a": 1.53, "along b": 2.45, "at 16° from c": 2.88}, "birefringence_at_long_wavelengths": 0.73, "birefringence_at_589_nm": 1.358, "abbe_number": null, "onset_of_direct_absorption_at_1_per_μm_eV": 1.8, "onset_above_band_gap_eV": 0.0, "onset_of_direct_absorption_at_10_per_μm_eV": 1.91, "direct_absorption_at_589_nm_per_μm": 18, "efficiency_of_an_ideal_solar_cell_0.5_μm_thick_by_direct_absorption_percent": 26.9}, "ground_state": {"method": "r²SCAN+rVV10", "program": "dft", "energy_above_hull_meV_per_atom": 266, "magnetic_order": "none"}, "notes_on_the_results": {"notes": ["Every transition is moved up by 0.59 eV, which makes the least direct gap 1.80 eV, as in HSE06. That is also its band gap, to within 0.02 eV.", "The transition across r²SCAN+rVV10's least direct gap, at a point near k = (0, 0.24, 0.5), is weak: its Kane energy 2|p|²/m is 0.14 eV, as a mean over polarisations. No transition at that point up to 3.0 eV higher has a mean Kane energy of 1 eV.", "Some polarisation reaches 1 per μm at 1.80 eV, and at 1.89 eV all of them do, a spread of 0.10 eV. The first polarisation lies along b and the last at 36° from a, 90° apart.", "Up to 9 eV, the mean ε₂, smoothed by 0.1 eV, has 5 peaks, of which the lowest in energy and the most prominent are 4.2 at 2.0 eV, 5.2 at 2.5 eV, 4.2 at 5.2 eV and 4.9 at 6.5 eV.", "Light of 589 nm lies above the direct gap, so the index there is the real part of a complex one, which we haven't tested and which can change fast with the wavelength. The mean index doesn't rise from 656 nm to 486, where it is 3.09 and 2.03, so it has no Abbe number.", "Sunlight (AM1.5G) offers 19.9 mA/cm² above the band gap of 1.79 eV, of which a film 500 nm thick on a mirror, with no reflection at its front, absorbs 19.6. With only the radiative loss of a perfect absorber with that gap, a film's efficiency would be 26.9%.", "The remaining notes are on the crystal's structure and ground state.", "In our tests on crystals of molecules, so narrow a gap in r²SCAN+rVV10 was typically 25 to 40% narrower than HSE06's, which may itself be too narrow."]}, "run_times": {"this_property": ["HSE06 single point with band energies (40 atoms, 32 k-points, bands at 7 k-points): 28 s on 32 vCPUs (AMD EPYC).", "r²SCAN+rVV10 single point with independent-particle optics (40 atoms, 36 k-points, 18-point k-mesh for the optics, 176 bands, k·p interpolation between the k-points): 27 s on 16 vCPUs (AMD EPYC).", "r²SCAN+rVV10 single point with independent-particle optics (40 atoms, 36 k-points, 1 k-point for the optics, 49 empty bands): 27 s on 16 vCPUs (AMD EPYC).", "Together these used 29 vCPU-minutes."]}}